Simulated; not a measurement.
{"formula": "CuMgO2", "space_group": "Cmme", "property": "lattice thermal conductivity", "of": {"temperature_K": 300}, "method": {"name": "the phonons' Boltzmann equation with three-phonon, four-phonon and isotope scattering but none by spins, and wave-like tunnelling between branches, on forces from r²SCAN", "program": "The DFT code, phono3py 4.13 and FourPhonon 1.3, with our own scripts for the force constants", "known_error": "In our test of r²SCAN near 300 K on 44 crystals that are bonded in three dimensions, it lay typically 13% above single crystals' measured values and 50% above polycrystals', and one in ten was off by a factor of 2. None of those was a metal or a magnet, or held hydrogen."}, "notes": ["The crystal is taken as perfectly ordered, and any mixing of its elements on one kind of site, as in a solid solution, would usually lower the conductivity, and greatly if their masses differ widely.", "The conductivity is a mean over directions, for the perfect lattice as it is at 0 K, whether or not that survives to this temperature.", "The force constants were fitted to the forces in 68 randomly displaced supercells, with Born charges found by perturbation theory with PBEsol+U, on the crystal as relaxed in that, with a U of 7 eV on Cu.", "The forces are those of the antiferromagnetic state that was calculated, at 0 K. Heat that the spins carry is left out, and so is their scattering of phonons. That scattering would lower the lattice's part, above all where the spins are disordered. In our test at 300 K, MnF₂, MnO and MnTe, and NiO and Fe₂O₃ with a U, came out at 0.7 to 1.4 times their measured conductivities, but Cr₂O₃ at 3.4 times.", "The strongest bonds set the cubic forces' share, which says little of a loosely held atom.", "The carriers' medians are weighted by the heat that each mode carries, and that of the free path needn't be the product of the other two. These medians follow whichever modes still carry the heat, so more scattering can raise them.", "Branches are counted from the lowest at each wavevector.", "The phonons' mesh has 1,050 wavevectors, and a listed mode's share of the heat is that of all its equivalent wavevectors together. The modes nearest Γ also stand for the longer waves that the mesh misses, so their shares, and those of the lowest frequencies, depend on the mesh.", "Tunnelling between branches is in the conductivity, and is left out of the shares of the heat and of the medians.", "The grains' walls are taken to scatter every phonon. The values by axis within one grain have the bulk crystal's tunnelling.", "An element's sites are numbered in the order in which the structure lists them.", "The heat capacity and the diffusivity too are the vibrations' alone.", "Wavevectors q are in the reciprocal axes of the conventional cell.", "The remaining notes are on the crystal's structure and ground state.", "r²SCAN can choose the wrong magnetic order, or give one to a crystal that really has none."], "caution": "The crystal's structure or ground state is in some doubt; see the notes after the results.", "values": {"conductivity_W_per_m_K": 19, "conductivity_by_axis_W_per_m_K": {"a": 20, "b": 20, "c": 18}, "isotopically_pure_conductivity_W_per_m_K": 20, "conductivity_in_100_nm_grains_W_per_m_K": 11, "conductivity_by_axis_within_one_100_nm_grain_W_per_m_K": {"a": 12, "b": 11, "c": 10}, "frequency_below_which_heat_is_carried_in_100_nm_grains_cm-1": {"50%": 145, "90%": 350}, "percent_of_heat_by_the_lowest_three_branches_in_100_nm_grains": 54, "lattice_thermal_diffusivity_mm2_per_s": 5.5, "isochoric_heat_capacity_MJ_per_m3_K": 3.48, "heat_carriers": {"median_free_path_nm": 52, "median_speed_km_per_s": 3.9, "median_lifetime_ps": 11, "percent_of_heat_capacity_that_carries_half_the_heat": 0.88}, "frequency_below_which_heat_is_carried_cm-1": {"50%": 96, "90%": 299}, "percent_of_heat_by_frequency_cm-1": {"0 to 50": 26, "50 to 100": 26, "100 to 150": 18, "150 to 200": 7, "200 to 250": 5, "250 to 300": 8, "300 to 350": 4, "350 to 400": 3, "over 400": 3}, "percent_of_heat_by_branch": {"1": 19, "2": 38, "3": 15, "4": 4, "5": 3, "6": 1, "7 to 24": 21}, "modes_that_carry_the_most_heat": [{"branch": 2, "at": "q = (0, 0, 1/15)", "equivalent_wavevectors": 2, "frequency_cm-1": 31, "speed_km_per_s": 4.2, "lifetime_ps": 320, "percent_of_heat": 5.3}, {"branch": 1, "at": "q = (0, 1/5, 0)", "equivalent_wavevectors": 2, "frequency_cm-1": 35, "speed_km_per_s": 4.2, "lifetime_ps": 210, "percent_of_heat": 4.3}, {"branch": 2, "at": "q = (1/7, 1/5, 1/15)", "equivalent_wavevectors": 8, "frequency_cm-1": 57, "speed_km_per_s": 4.1, "lifetime_ps": 72, "percent_of_heat": 3.9}, {"branch": 2, "at": "q = (0, 1/5, 0)", "equivalent_wavevectors": 2, "frequency_cm-1": 37, "speed_km_per_s": 4.4, "lifetime_ps": 160, "percent_of_heat": 3.6}, {"branch": 2, "at": "q = (1/7, 0, 0)", "equivalent_wavevectors": 2, "frequency_cm-1": 35, "speed_km_per_s": 4.5, "lifetime_ps": 160, "percent_of_heat": 3.4}, {"branch": 2, "at": "q = (1/7, 0, 1/15)", "equivalent_wavevectors": 4, "frequency_cm-1": 47, "speed_km_per_s": 4.2, "lifetime_ps": 94, "percent_of_heat": 3.0}, {"branch": 1, "at": "q = (1/7, 0, 1/15)", "equivalent_wavevectors": 4, "frequency_cm-1": 45, "speed_km_per_s": 3.9, "lifetime_ps": 90, "percent_of_heat": 2.5}, {"branch": 3, "at": "q = (1/7, 0, 0)", "equivalent_wavevectors": 2, "frequency_cm-1": 55, "speed_km_per_s": 6.8, "lifetime_ps": 40, "percent_of_heat": 1.9}], "heat_capacity_weighted_anharmonic_linewidth_percent_of_frequency": 1.4, "cubic_forces_at_classical_thermal_displacements_percent_of_harmonic": 17, "four_phonon_percent_of_heat_carrying_phonons_scattering": 8, "tunnelling_percent_of_conductivity": 2}, "structure": {"cell": {"a": 6.068, "b": 8.148, "c": 3.05}, "sites": [["Cu", "4e", 0.25, 0.25, 0], ["Mg", "4d", 0, 0, 0.5], ["O", "4a", 0.25, 0, 0], ["O", "4g", 0, 0.25, 0.4017]], "relaxed_in": "r²SCAN", "starting_structure": "a calculated one from the Materials Project"}, "ground_state": {"method": "r²SCAN", "program": "dft", "energy_above_hull_meV_per_atom": 38, "magnetic_order": "antiferromagnetic"}, "notes_on_the_results": {"notes": ["The conductivity would be 10% higher without four-phonon scattering, and 1% lower in the relaxation-time approximation.", "Our own correction for the longest sound waves, which phono3py's mesh samples poorly, gives 14% of the conductivity.", "Tunnelling isn't calculated again for the mean values without four-phonon scattering, with one isotope of each element and in grains, but is held at 0.42 W/(m K).", "By the fitted force constants, the lowest optical mode at Γ is 141 cm⁻¹, moving the atoms mostly along c, with 93% of its kinetic energy on Cu; and the lowest mode of the waves that double the cell, at q = (1/2, 1/2, 0), is 115 cm⁻¹, moving the atoms mostly along c, with 68% of its kinetic energy on Cu, 20% on O (12% on O2) and 12% on Mg.", "A separate calculation of its harmonic spectrum, by frozen waves, found no imaginary mode at its own wavevectors.", "The remaining notes are on the crystal's structure and ground state.", "Learned potentials relaxed some other structures of this formula and put them higher, and DFT didn't calculate them, so one may still be lower.", "Without a U, the gap in r²SCAN of a compound with moments on an open d shell can be several times too narrow."]}, "run_times": {"this_property": ["Drawing of randomly displaced supercells: 1 s on 4 vCPUs (AMD EPYC).", "r²SCAN single point, 72 runs (spin-polarised): from 16 s (48 atoms, 12 k-points) to 89 s (80 atoms, 3×3×3 k-mesh) on 16 vCPUs (AMD EPYC), summing to 41 min.", "PBEsol+U single point, 5 runs (16 atoms, spin-polarised): from 7 s (36 k-points, light settings) to 16 s (270 k-points) on 4 vCPUs (AMD EPYC), summing to 47 s.", "PBEsol+U search for the lowest filling of the orbitals, 2 runs (16 atoms, 20 k-points, spin-polarised, light settings): 9 to 14 s each on 4 vCPUs (AMD EPYC).", "PBEsol+U relaxation (16 atoms, 60 k-points, spin-polarised, 6 steps): 15 s on 4 vCPUs (AMD EPYC).", "PBEsol+U single point with band energies (16 atoms, 270 k-points, bands at 103 k-points, spin-polarised): 14 s on 16 vCPUs (AMD EPYC).", "PBEsol+U single point with band energies, 2 runs (16 atoms, 270 k-points, spin-polarised): 27 s (bands at 22 k-points) and 29 s (bands at 17 k-points) on 4 vCPUs (AMD EPYC).", "PBEsol+U DFPT permittivity and Born charges with their ground state (16 atoms, 144 k-points, 768-point k-mesh for the field's response in a reduced basis, spin-polarised): 3.6 min on 16 vCPUs (AMD EPYC).", "phono3py and FourPhonon, phonon Boltzmann transport with three-phonon scattering and randomly sampled four-phonon processes, after a fit of force constants to given forces (8 atoms, 1,050 three-phonon q-points): 4.1 min on 16 vCPUs (Intel Xeon).", "Together these used 13 vCPU-hours."]}}